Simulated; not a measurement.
{"formula": "La3CoAl", "space_group": "C2/m", "property": "electric field gradients and quadrupole couplings", "method": {"name": "r²SCAN", "program": "dft", "known_error": "In our tests on 74 crystals, 83 quadrupole couplings of various elements lay typically 10% from the measured ones, and within 25% four times in five, though small ones can be far off."}, "notes": ["The gradients are for atoms at rest. Vzz is the tensor's principal value of largest size. A coupling is the size of eQVzz/h, for the isotope's tabulated quadrupole moment Q (Stone, IAEA, INDC(NDS)-0833, 2021). A site's number counts its element's sites in the structure's order.", "At La1, La2, La3 and Co, a coarser mesh of k-points may change the gradient by up to a quarter, or by 0.04 × 10²¹ V/m² where it is small.", "The remaining notes are on the crystal's structure and ground state.", "r²SCAN puts the magnetic metals Cr, Fe and Co too low in energy beside many of their compounds, so one that has been made can seem unstable, most of all where that element is among its competing phases."], "caution": "Some of these results are doubtful; see the notes after them.", "values": {"sites": {"La1": {"Vzz_1e21_V_per_m2": 19.4, "asymmetry": 0.33, "isotope": "139La", "quadrupole_coupling_size_MHz": 96.6, "highest_NQR_line_MHz": 20.5}, "La2": {"Vzz_1e21_V_per_m2": -10.7, "asymmetry": 0.85, "isotope": "139La", "quadrupole_coupling_size_MHz": 53.2, "highest_NQR_line_MHz": 10.5}, "La3": {"Vzz_1e21_V_per_m2": -9.14, "asymmetry": 0.28, "isotope": "139La", "quadrupole_coupling_size_MHz": 45.6, "highest_NQR_line_MHz": 9.68}, "Co": {"Vzz_1e21_V_per_m2": -11.4, "asymmetry": 0.54, "isotope": "59Co", "quadrupole_coupling_size_MHz": 116, "highest_NQR_line_MHz": 24.0}, "Al": {"Vzz_1e21_V_per_m2": 1.31, "asymmetry": 0.78, "Vzz_axis": "at 89° to its shortest bond (to Al)", "isotope": "27Al", "quadrupole_coupling_size_MHz": 4.63, "highest_NQR_line_MHz": 1.27}}}, "structure": {"cell": {"a": 11.365, "b": 5.302, "c": 9.942, "beta": 112.94}, "sites": [["La", "4i", 0.1196, 0, 0.2559], ["La", "4i", 0.1492, 0, 0.6369], ["La", "4i", 0.3723, 0, 0.0683], ["Co", "4i", 0.0837, 0, 0.937], ["Al", "4i", 0.4234, 0, 0.5709]], "relaxed_in": "r²SCAN", "starting_structure": "a calculated one from the Alexandria database"}, "ground_state": {"method": "r²SCAN", "program": "dft", "energy_above_hull_meV_per_atom": 83, "magnetic_order": "none"}, "notes_on_the_results": {"notes": ["By Löwdin's projections, Al's p orbital along the axis of Vzz holds 0.74 electrons, and the two across it 0.76 each on average. These counts move charge from anions to cations, so they compare only between sites with like neighbours, and to about 0.03 electron. In our tests an imbalance of under 0.2 electron followed the gradient poorly.", "Where the asymmetry is near 1, Vzz's sign and axis say little."]}, "run_times": {"this_property": ["r²SCAN single point with electric field gradients, 2 runs (10 atoms): 25 s (720 k-points) and 53 s (1,512 k-points) on 16 vCPUs (AMD EPYC).", "r²SCAN single point (10 atoms, 375 k-points): 18 s on 16 vCPUs (AMD EPYC).", "Together these used 26 vCPU-minutes."]}}